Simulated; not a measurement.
{"formula": "MgP4", "space_group": "P2_1/c", "property": "lattice thermal conductivity", "of": {"temperature_K": 600}, "method": {"name": "the phonons' Boltzmann equation with three-phonon, four-phonon and isotope scattering, and wave-like tunnelling between branches, on forces from r²SCAN", "program": "The DFT code, phono3py 4.13 and FourPhonon 1.3, with our own scripts for the force constants", "known_error": "In our test of r²SCAN near 300 K on 44 crystals that are bonded in three dimensions, it lay typically 13% above single crystals' measured values and 50% above polycrystals', and one in ten was off by a factor of 2."}, "notes": ["The conductivity is a mean over directions, for the perfect lattice as it is at 0 K, whether or not that survives to this temperature.", "The force constants were fitted to the forces in 142 randomly displaced supercells, with Born charges found by perturbation theory with r²SCAN.", "The strongest bonds set the cubic forces' share, which says little of a loosely held atom.", "The carriers' medians are weighted by the heat that each mode carries, and that of the free path needn't be the product of the other two. These medians follow whichever modes still carry the heat, so more scattering can raise them.", "Branches are counted from the lowest at each wavevector.", "The phonons' mesh has 847 wavevectors, and a listed mode's share of the heat is that of all its equivalent wavevectors together. The modes nearest Γ also stand for the longer waves that the mesh misses, so their shares, and those of the lowest frequencies, depend on the mesh. The four-phonon rates are sampled at random, so the lifetime and share of a mode that is scattered mostly that way can be far off.", "Tunnelling between branches is in the conductivity, and is left out of the shares of the heat and of the medians.", "The grains' walls are taken to scatter every phonon. The values by axis within one grain have the bulk crystal's tunnelling.", "An element's sites are numbered in the order in which the structure lists them.", "Wavevectors q are in the reciprocal axes of the conventional cell."], "structure": {"cell": {"a": 5.176, "b": 5.104, "c": 7.56, "beta": 98.76}, "sites": [["Mg", "2a", 0, 0, 0], ["P", "4e", 0.2536, 0.206, 0.7536], ["P", "4e", 0.3975, 0.6086, 0.0994]], "relaxed_in": "r²SCAN", "starting_structure": "a measured one from the Crystallography Open Database"}, "values": {"conductivity_W_per_m_K": 3.6, "conductivity_by_axis_W_per_m_K": {"a": 3.1, "b": 3.7, "c": 4.2}, "principal_conductivities_W_per_m_K": [2.8, 3.7, 4.3], "isotopically_pure_conductivity_W_per_m_K": 3.6, "conductivity_in_100_nm_grains_W_per_m_K": 2.7, "conductivity_by_axis_within_one_100_nm_grain_W_per_m_K": {"a": 2.3, "b": 3.0, "c": 3.0}, "frequency_below_which_heat_is_carried_in_100_nm_grains_cm-1": {"50%": 87, "90%": 235}, "percent_of_heat_by_the_lowest_three_branches_in_100_nm_grains": 68, "lattice_thermal_diffusivity_mm2_per_s": 1.8, "isochoric_heat_capacity_MJ_per_m3_K": 2.0, "heat_carriers": {"median_free_path_nm": 22, "median_speed_km_per_s": 3.4, "median_lifetime_ps": 5.7, "percent_of_heat_capacity_that_carries_half_the_heat": 0.92}, "frequency_below_which_heat_is_carried_cm-1": {"50%": 72, "90%": 216}, "percent_of_heat_by_frequency_cm-1": {"0 to 50": 27, "50 to 100": 43, "100 to 150": 9, "150 to 200": 7, "200 to 250": 7, "250 to 300": 2, "over 300": 4}, "percent_of_heat_by_branch": {"1": 32, "2": 21, "3": 23, "4": 1, "5": 1, "6": 1, "7 to 30": 20}, "modes_that_carry_the_most_heat": [{"branch": 3, "at": "q = (0, 0, 1/7)", "equivalent_wavevectors": 2, "frequency_cm-1": 47, "speed_km_per_s": 7.3, "lifetime_ps": 32, "percent_of_heat": 4.8}, {"branch": 1, "at": "q = (1/11, 1/11, 0)", "equivalent_wavevectors": 4, "frequency_cm-1": 29, "speed_km_per_s": 3.3, "lifetime_ps": 73, "percent_of_heat": 3.7}, {"branch": 3, "at": "q = (0, 1/11, 1/7)", "equivalent_wavevectors": 4, "frequency_cm-1": 63, "speed_km_per_s": 7.0, "lifetime_ps": 9.4, "percent_of_heat": 2.2}, {"branch": 1, "at": "q = (1/11, 0, −1/7)", "equivalent_wavevectors": 2, "frequency_cm-1": 31, "speed_km_per_s": 3.8, "lifetime_ps": 56, "percent_of_heat": 2.1}, {"branch": 1, "at": "q = (0, 1/11, 1/7)", "equivalent_wavevectors": 4, "frequency_cm-1": 33, "speed_km_per_s": 3.8, "lifetime_ps": 25, "percent_of_heat": 1.7}, {"branch": 3, "at": "q = (1/11, 1/11, −1/7)", "equivalent_wavevectors": 4, "frequency_cm-1": 72, "speed_km_per_s": 7.0, "lifetime_ps": 7.6, "percent_of_heat": 1.6}, {"branch": 3, "at": "q = (1/11, 0, −1/7)", "equivalent_wavevectors": 2, "frequency_cm-1": 58, "speed_km_per_s": 7.2, "lifetime_ps": 12, "percent_of_heat": 1.6}, {"branch": 3, "at": "q = (1/11, 0, 0)", "equivalent_wavevectors": 2, "frequency_cm-1": 37, "speed_km_per_s": 6.1, "lifetime_ps": 16, "percent_of_heat": 1.5}], "heat_capacity_weighted_anharmonic_linewidth_percent_of_frequency": 2.6, "cubic_forces_at_classical_thermal_displacements_percent_of_harmonic": 22, "four_phonon_percent_of_heat_carrying_phonons_scattering": 17, "tunnelling_percent_of_conductivity": 8}, "ground_state": {"method": "r²SCAN", "program": "dft", "energy_above_hull_meV_per_atom": 0, "magnetic_order": "none"}, "notes_on_the_results": {"notes": ["The direction of the lowest principal value lies 18° from the normal to b and c.", "The conductivity would be 22% higher without four-phonon scattering, and 1% higher in the relaxation-time approximation.", "Our own correction for the longest sound waves, which phono3py's mesh samples poorly, gives 12% of the conductivity.", "Tunnelling isn't calculated again for the mean values without four-phonon scattering, with one isotope of each element and in grains, but is held at 0.28 W/(m K).", "By the fitted force constants, the lowest optical mode at Γ is 128 cm⁻¹, with 82% of its kinetic energy on Mg and 18% on P; and the lowest mode of the waves that double the cell, at q = (0, 0, 1/2), is 77 cm⁻¹, with 85% of its kinetic energy on P (50% on P1 and 35% on P2) and 15% on Mg.", "A separate calculation of its harmonic spectrum, by frozen waves, found no imaginary mode at its own wavevectors.", "The remaining notes are on the crystal's structure and ground state.", "At its size, the gap in r²SCAN is typically 20 to 40% too narrow, by our tests, and can be under half the real one."]}, "run_times": {"this_property": ["Drawing of randomly displaced supercells: 1 s on 4 vCPUs (AMD EPYC).", "r²SCAN single point, 90 runs: from 6 s (50 atoms, 6 k-points) to 13 s (50 atoms, 12 k-points) on 16 vCPUs (AMD EPYC), summing to 14 min.", "r²SCAN single point, 56 runs: from 12 s (30 atoms, 12 k-points) to 23 s (40 atoms, 2×2×2 k-mesh) on 4 vCPUs (AMD EPYC), summing to 15 min.", "r²SCAN DFPT permittivity and Born charges with their ground state (10 atoms, 120 k-points, further k-points of its own for the field's response): 36 s on 16 vCPUs (AMD EPYC).", "phono3py and FourPhonon, phonon Boltzmann transport with three-phonon scattering and randomly sampled four-phonon processes, after a fit of force constants to given forces (10 atoms, 847 three-phonon q-points): 4.5 min on 16 vCPUs (Intel Xeon).", "Together these used 6.2 vCPU-hours."]}}